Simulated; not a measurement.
{"formula": "K4NaNp3O8", "space_group": "R-3m", "property": "Mössbauer parameters", "of": {"nucleus": "237Np"}, "method": {"name": "r²SCAN", "program": "dft", "known_error": "In our tests its isomer shifts missed 6 measured ones by 6 mm/s on average, of a range of 92."}, "notes": ["The parameters are for atoms at rest. They are calculated with harder PAW data than usual. Velocities are for the γ ray of 59.54 keV. They are calculated without the U, on the structure and in the magnetic order that r²SCAN+U gave. The coupling is eQVzz, for the ground level's tabulated quadrupole moment Q of +3886 mb (Stone, IAEA, INDC(NDS)-0833, 2021).", "The isomer shift is against NpAl₂, from the density at the nucleus by a straight line that is fitted to the measured shifts of 6 sites. So few sites, of which only one is in a metal, make the known error itself unsure. The one of Np(VI) was missed by 16 mm/s when it was left out of the fit. We haven't compared this nucleus's calculated couplings with measured ones.", "Spin–orbit coupling is left out, which can move the gradients at and beside Np. In our tests it moved some heavy elements' by next to nothing, and Bi's in Bi₂Se₃ by over half.", "The gradients are those of the magnetic state, whose order, uneven filling of the orbitals or slight distortion can give a site a gradient or an asymmetry that the structure's symmetry forbids.", "The remaining notes are on the crystal's structure and ground state.", "The ground state's moments on neptunium are the spins alone, without the orbital moments that spin–orbit coupling brings. The real moments on neptunium, and their order, may be quite different, or they may vanish.", "The ground state's two gaps alone don't show whether spin–orbit coupling has inverted the bands.", "r²SCAN+U can choose the wrong magnetic order, or give one to a crystal that really has none."], "caution": "The crystal's structure or ground state is in some doubt; see the notes after the results.", "values": {"sites": {"Np": {"isomer_shift_mm_per_s": 3, "quadrupole_coupling_mm_per_s": null}}}, "structure": {"cell": {"a": 7.088, "c": 18.58}, "sites": [["K", "3a", 0, 0, 0], ["K", "9e", 0.5, 0, 0], ["Na", "3b", 0, 0, 0.5], ["Np", "9d", 0.5, 0, 0.5], ["O", "6c", 0, 0, 0.2328], ["O", "18h", 0.1534, 0.8466, 0.104]], "relaxed_in": "r²SCAN+U (U = 1 eV on Np)", "starting_structure": "a calculated one from the Alexandria database"}, "ground_state": {"method": "r²SCAN+U", "program": "dft", "energy_above_hull_meV_per_atom": 41, "magnetic_order": "ferromagnetic", "kind_of_order_is_decided_in_this_method": false}, "notes_on_the_results": {"notes": ["At Np the calculation gives a quadrupole coupling eQVzz of +84.97 mm/s, from Vzz = +43.4 at 69° to its shortest bond (to O) and η = 0.43, with Vzz in 10²¹ V/m².", "No quadrupole coupling is given as a value, since the f shell may be partly filled, and this calculation can't be relied on for which of its orbitals are filled.", "No hyperfine field is given, since at Np it usually comes mostly from the 5f electrons' orbital moment, which needs spin–orbit coupling.", "The remaining notes are on the crystal's structure and ground state.", "The magnetic order is undecided, since the lowest states are too close to rank with confidence.", "The electrons with a U may settle in several states, and this is the lowest that a search found in this cell.", "The crystal comes out as a metal with its U, which suits insulators: a U favours moments, and an order of charges or orbitals that would open a gap can be missed."]}, "run_times": {"this_property": ["r²SCAN single point (16 atoms, 50 k-points, spin-polarised): 32 s on 4 vCPUs (Intel Xeon).", "r²SCAN single point, 2 runs (16 atoms, spin-polarised): 32 s (162 k-points) and 62 s (7×7×7 k-mesh) on 16 vCPUs (Intel Xeon).", "r²SCAN single point with electric field gradients (16 atoms, 7×7×7 k-mesh, spin-polarised, 800 eV cutoff): 87 s on 16 vCPUs (Intel Xeon).", "Together these used 50 vCPU-minutes."]}}